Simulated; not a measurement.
{"formula": "LaMnInSe3", "space_group": "Pnma", "property": "refractive index and optical absorption", "method": {"name": "r²SCAN+rVV10 by independent particles, moved to HSE06's gap, without excitons, local fields, phonons or spin–orbit coupling", "program": "dft", "known_error": "We have no test on magnets, and in our tests on 54 other crystals with direct gaps over 1.2 eV, it missed the refractive index measured below the gap by 3% on average."}, "notes": ["Spin–orbit coupling, which is left out, may change the gap and this spectrum.", "The onsets share the error of HSE06's gap. In our tests on eight chalcogenides of divalent manganese, HSE06 missed the measured gap by 0.3 eV on average, and was about 1 eV too narrow in the one oxide.", "The remaining notes are on the crystal's structure and ground state.", "Without a U, the gap in r²SCAN+rVV10 of a compound with moments on an open d shell can be several times too narrow.", "r²SCAN+rVV10 can choose the wrong magnetic order, or give one to a crystal that really has none."], "caution": "Some of these results are doubtful; see the notes after them.", "structure": {"cell": {"a": 12.049, "b": 4.372, "c": 12.229}, "sites": [["La", "4c", 0.011, 0.25, 0.177], ["Mn", "4c", 0.2585, 0.25, 0.8082], ["In", "4c", 0.1669, 0.25, 0.5119], ["Se", "4c", 0.1077, 0.25, 0.9458], ["Se", "4c", 0.2721, 0.25, 0.2046], ["Se", "4c", 0.4618, 0.25, 0.848]], "relaxed_in": "r²SCAN+rVV10", "starting_structure": "a calculated one from the Open Quantum Materials Database"}, "values": {"refractive_index_at_long_wavelengths": 2.92, "electronic_permittivity": 8.54, "refractive_index_at_589_nm": 3.55, "refractive_index_at_589_nm_by_polarisation": {"along a": 3.47, "along b": 3.46, "along c": 3.72}, "birefringence_at_long_wavelengths": 0.056, "birefringence_at_589_nm": 0.262, "abbe_number": null, "onset_of_direct_absorption_at_1_per_μm_eV": 2.1, "onset_above_band_gap_eV": 0.26, "onset_of_direct_absorption_at_10_per_μm_eV": 2.31, "direct_absorption_at_589_nm_per_μm": 1.1, "efficiency_of_an_ideal_solar_cell_0.5_μm_thick_by_direct_absorption_percent": 18.0}, "ground_state": {"method": "r²SCAN+rVV10", "program": "dft", "energy_above_hull_meV_per_atom": 62, "magnetic_order": "antiferromagnetic"}, "notes_on_the_results": {"notes": ["Every transition is moved up by 0.52 eV, which makes the least direct gap 2.01 eV, as in HSE06. The band gap in HSE06 is 1.84 eV, and without phonons nothing is absorbed between the two.", "The transition across r²SCAN+rVV10's least direct gap is forbidden or nearly so: its Kane energy 2|p|²/m is under 0.01 eV. The first transition at that point whose mean Kane energy is 1 eV or more lies 0.45 eV higher.", "Some polarisation reaches 1 per μm at 2.06 eV, and at 2.20 eV all of them do, a spread of 0.14 eV. By axis, it is first reached at 2.13 eV along a, 2.16 eV along b and 2.06 eV along c.", "Up to 9 eV, the mean ε₂, smoothed by 0.1 eV, has a peak of 12 at 4.3 eV.", "Light of 589 nm lies above the direct gap, so the index there is the real part of a complex one, which we haven't tested and which can change fast with the wavelength. The mean index rises by 0.3374 from 656 to 486 nm, for an Abbe number of 7.6, which doesn't count, since the crystal absorbs at or near those wavelengths.", "Sunlight (AM1.5G) offers 18.5 mA/cm² above the band gap of 1.84 eV, of which a film 500 nm thick on a mirror, with no reflection at its front, absorbs 12.8 by direct transitions. With only the radiative loss of a perfect absorber with that gap, a film's efficiency would be 18.0%.", "In a magnet one shift for all transitions is crude, and those within an ion's own shell, which colour many such crystals, are missing. Its magnetic order, with its orbitals, has less symmetry than the given structure, and so adds to any difference between polarisations. Domains, or warmth, would average that part out. r²SCAN+rVV10 misplaces the f levels of La, so the transitions from or to them are unreliable.", "The order of its spins splits polarisations that the given structure makes alike, so the spread of the onsets is unsure, and the birefringence may owe something to that order."]}, "run_times": {"this_property": ["HSE06 single point with band energies (48 atoms, 4 k-points, bands at 1 k-point, spin-polarised): 79 s on 32 vCPUs (AMD EPYC).", "PBEsol+U single point (48 atoms, 2 k-points, spin-polarised): 18 s on 4 vCPUs (AMD EPYC).", "HSE06 single point (48 atoms, 4 k-points, spin-polarised): 60 s on 32 vCPUs (AMD EPYC).", "r²SCAN+rVV10 single point with independent-particle optics (48 atoms, 36 k-points, 713 bands, k·p interpolation between the k-points, spin-polarised): 11 min on 16 vCPUs (AMD EPYC).", "r²SCAN+rVV10 single point with independent-particle optics (48 atoms, 36 k-points, 1 k-point for the optics, 208 empty bands, spin-polarised): 6.2 min on 16 vCPUs (AMD EPYC).", "Together these used 5.8 vCPU-hours."]}}